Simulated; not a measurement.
{"material": "amorphous ZrO₂ on monolayer MoS₂", "family": "amorphous insulators on monolayer channels", "design": {"channel": "MoS2", "host": "Zr", "guest": null, "share": 0.4, "nitrogen": 0}, "what": "one periodic stack of amorphous ZrO₂ and monolayer MoS₂, with two interfaces", "formula": "Mo12Zr37H8O78S24", "method": "A stack is periodic, with one perfect trigonal prismatic sheet of 12 formula units between the two faces of a film of the insulator. The film was melted and quenched alone by the learned potential PET-MAD, with every mass set to 25 u, and four hydrogens on each face, which extra anions balance (two H₂O in an oxide). Restraints kept it within 21 Å, the anions apart, and each hydrogen on an anion near its face. That potential, with D3's dispersion, laid the sheet on the film and set the stack's height. Then r²SCAN+rVV10 relaxed its atoms for up to about eight steps at Γ, and r²SCAN at one other k-point lined up the sheet and the film's middle by the potentials at their atoms. The insulator's edges are medians over 6 cells of the glass alone, which PET-MAD quenched and r²SCAN relaxed. They are from PBE0 with 1/ε∞ of exact exchange, in one snapshot of PET-MAD's zero-point and 300 K vibrations. The sheet is cut from the 2H crystal, as r²SCAN+rVV10 relaxes that. Its edges are the free sheet's in HSE06, each moved as spin–orbit coupling moves r²SCAN's. The code is our DFT code, but for the crystal, the spin–orbit shifts and the glass's ε∞, which are VASP's.", "check_against_measurements": {"summary": "This method failed its check, against 20 barriers for holes by photoemission on MoS₂ and WS₂ of one or more layers. A change of insulator was 1.31 eV off (root mean square), where 0.5 was allowed and predicting no change gives 1.28. The values were 1.0 eV off, and the worst, one each of TiO₂ and ZnO, 2.5 eV. Three changes of channel on silica were 0.95 eV off, against 0.57. Six conduction edges by internal photoemission were from 0.4 eV too low to 1.4 eV too high. These figures are from before hydrogen was tethered to the anions in the melt. The channel's gap, which the barrier for electrons subtracts, is unchecked, as are the density, the permittivity and the bonds.", "properties": {}}, "caveats": ["The barriers rest on the dipoles of the film's faces, which the potential and the assumed amount of hydrogen set, and the standard errors leave that out. The potential feels no long-range field, and nothing keeps a film unpolarised. So a stack's barriers are for the film's middle, between faces whose own can differ by 2 eV. An insulator that is grown on a sheet may meet it quite differently, and its screening of the sheet's gap isn't included.", "A stack has a gap if r²SCAN gives it over 0.3 eV at its one k-point. The others are averaged in, and the mean is unsound if they are the majority.", "By our own rule, a cell is partly crystallised if its cations' strongest Bragg peak is over half a perfect crystal's. Glassy ones have 0.15 to 0.4 of it, and some lie between.", "The hybrid's gaps of these glasses can miss those of real films by about 2 eV either way. Silica's is 9.9 eV against a measured 8.9 (Afanas'ev and Stesmans, 2000).", "The quick quench leaves defects in some films, such as molecules of water, or silicon with under four anions."], "against_photoemission": "In this design's mean, the barrier for holes is 1.17 eV below one group's measured value. In this design's estimate for four sheets, against channels of more than one layer, the barrier for holes is 0.57 eV above one group's measured value. Those two groups' measurements conflict by about 1.7 eV, once the calculated change with thickness is allowed for.", "this_stack": {"electron_barrier_ev": 1.774, "hole_barrier_ev": 1.585, "r2scan_gap_at_one_k_point_ev": 2.091}, "mean_of_all_stacks": {"electron_barrier_ev": 1.768, "hole_barrier_ev": 1.591, "percent_with_a_gap": 100.0}, "partly_crystallised": false, "strongest_bragg_peak_of_the_cations": 0.21, "closest_pair_across_without_hydrogen": {"atoms": "S–O", "angstrom": 2.89}, "hydrogens_on_no_anion": 0, "quench_ps": 14.4, "structure_from_learned_potential": {"lattice_angstrom": [[11.0, 0.0, 0.0], [-5.5, 9.526, 0.0], [0.0, 0.0, 23.483]], "sites_fractional": [["Mo", 0.1441, 0.6534, 0.0699], ["S", 0.8082, 0.3176, 0.0058], ["S", 0.8112, 0.32, 0.1375], ["Mo", 0.3103, 0.9862, 0.0702], ["S", 0.9771, 0.6524, 0.0038], ["S", 0.9788, 0.6547, 0.1363], ["Mo", 0.1433, 0.1522, 0.0696], ["S", 0.8098, 0.8199, 0.0039], ["S", 0.812, 0.8205, 0.1362], ["Mo", 0.3092, 0.485, 0.0693], ["S", 0.9765, 0.1526, 0.0037], ["S", 0.9783, 0.1529, 0.1365], ["Mo", 0.4765, 0.8206, 0.0701], ["S", 0.1424, 0.4857, 0.0035], ["S", 0.1445, 0.487, 0.136], ["Mo", 0.4771, 0.3191, 0.0703], ["S", 0.1446, 0.9863, 0.0035], ["S", 0.144, 0.9868, 0.1359], ["Mo", 0.6455, 0.6536, 0.0701], ["S", 0.3111, 0.3187, 0.0033], ["S", 0.3095, 0.3194, 0.1358], ["Mo", 0.8114, 0.9868, 0.0705], ["S", 0.4776, 0.6538, 0.0041], ["S", 0.4773, 0.6524, 0.1343], ["Mo", 0.6429, 0.1528, 0.0716], ["S", 0.3103, 0.8201, 0.0037], ["S", 0.3098, 0.8199, 0.1364], ["Mo", 0.8114, 0.4866, 0.0708], ["S", 0.4775, 0.1526, 0.0044], ["S", 0.4758, 0.1527, 0.137], ["Mo", 0.9779, 0.8199, 0.0697], ["S", 0.6449, 0.487, 0.0048], ["S", 0.6441, 0.4868, 0.1368], ["Mo", 0.977, 0.3186, 0.0705], ["S", 0.6443, 0.9884, 0.0054], ["S", 0.6438, 0.9857, 0.1368], ["O", 0.392, 0.6647, 0.2567], ["Zr", 0.4035, 0.5633, 0.8047], ["Zr", 0.7301, 0.5915, 0.5728], ["O", 0.0839, 0.4523, 0.625], ["O", 0.3096, 0.8793, 0.4579], ["O", 0.3506, 0.3601, 0.8253], ["O", 0.4839, 0.1972, 0.6476], ["O", 0.7011, 0.886, 0.7693], ["O", 0.283, 0.35, 0.4364], ["O", 0.023, 0.3003, 0.7435], ["O", 0.5697, 0.6694, 0.3769], ["Zr", 0.2934, 0.2064, 0.6254], ["O", 0.9203, 0.6165, 0.5781], ["Zr", 0.3366, 0.4632, 0.5186], ["O", 0.6586, 0.5588, 0.6557], ["O", 0.618, 0.007, 0.4233], ["O", 0.3948, 0.6379, 0.5713], ["Zr", 0.3273, 0.7787, 0.5426], ["Zr", 0.7207, 0.7393, 0.7131], ["O", 0.5593, 0.4086, 0.4133], ["O", 0.3891, 0.4066, 0.3185], ["O", 0.6698, 0.9244, 0.8746], ["O", 0.052, 0.9508, 0.539], ["Zr", 0.0762, 0.8984, 0.7604], ["O", 0.7994, 0.9368, 0.6635], ["Zr", 0.9196, 0.4943, 0.5141], ["O", 0.506, 0.0139, 0.7306], ["O", 0.3547, 0.2882, 0.7048], ["Zr", 0.0823, 0.9447, 0.3543], ["O", 0.9995, 0.4765, 0.432], ["O", 0.915, 0.1206, 0.447], ["O", 0.3045, 0.4776, 0.7302], ["O", 0.1801, 0.5065, 0.8297], ["O", 0.0588, 0.2135, 0.8444], ["O", 0.0737, 0.1431, 0.6267], ["O", 0.4729, 0.0553, 0.8509], ["O", 0.8317, 0.0482, 0.5509], ["O", 0.5352, 0.7202, 0.6672], ["O", 0.3509, 0.2154, 0.5393], ["Zr", 0.9744, 0.9287, 0.6222], ["O", 0.1511, 0.5932, 0.7111], ["Zr", 0.067, 0.3134, 0.4134], ["O", 0.2038, 0.5109, 0.3694], ["O", 0.5996, 0.1895, 0.348], ["Zr", 0.7252, 0.6235, 0.4089], ["O", 0.3068, 0.9424, 0.5697], ["O", 0.0105, 0.9247, 0.2778], ["O", 0.2991, 0.0554, 0.3458], ["O", 0.5738, 0.3473, 0.8918], ["Zr", 0.7571, 0.4627, 0.8513], ["O", 0.8543, 0.2149, 0.6579], ["O", 0.2238, 0.8514, 0.7306], ["O", 0.5459, 0.6369, 0.8738], ["Zr", 0.3889, 0.5856, 0.3293], ["Zr", 0.8528, 0.0882, 0.7284], ["O", 0.3179, 0.7659, 0.6327], ["O", 0.5524, 0.8835, 0.5218], ["O", 0.7137, 0.7899, 0.4674], ["Zr", 0.364, 0.9565, 0.6668], ["O", 0.5786, 0.5663, 0.7596], ["O", 0.7793, 0.7935, 0.5792], ["Zr", 0.0179, 0.269, 0.5844], ["O", 0.087, 0.7766, 0.8224], ["Zr", 0.1933, 0.2535, 0.7679], ["Zr", 0.9572, 0.4229, 0.6985], ["O", 0.9204, 0.2841, 0.3546], ["Zr", 0.7201, 0.1096, 0.4972], ["O", 0.2749, 0.3853, 0.602], ["Zr", 0.7889, 0.3484, 0.3742], ["O", 0.1112, 0.3531, 0.5078], ["Zr", 0.5623, 0.318, 0.4941], ["O", 0.7781, 0.1563, 0.7934], ["O", 0.1255, 0.0275, 0.4381], ["O", 0.6773, 0.3833, 0.5679], ["O", 0.7875, 0.5659, 0.4818], ["O", 0.355, 0.6423, 0.4673], ["O", 0.5331, 0.4915, 0.5229], ["O", 0.3977, 0.7941, 0.3713], ["O", 0.8557, 0.2988, 0.5525], ["Zr", 0.1811, 0.6812, 0.7888], ["O", 0.398, 0.7554, 0.7999], ["Zr", 0.2551, 0.0187, 0.5008], ["O", 0.9319, 0.793, 0.6847], ["Zr", 0.5732, 0.3898, 0.7075], ["Zr", 0.5453, 0.7983, 0.4371], ["O", 0.8676, 0.3873, 0.8872], ["O", 0.5769, 0.1424, 0.534], ["O", 0.7393, 0.3035, 0.4574], ["Zr", 0.9192, 0.9509, 0.4748], ["O", 0.1226, 0.1767, 0.3527], ["Zr", 0.6306, 0.8604, 0.6029], ["O", 0.9532, 0.954, 0.8815], ["Zr", 0.9708, 0.3403, 0.8309], ["Zr", 0.1938, 0.6643, 0.4196], ["O", 0.2364, 0.0943, 0.7953], ["Zr", 0.6759, 0.2208, 0.6167], ["Zr", 0.4482, 0.0158, 0.3831], ["O", 0.7526, 0.3787, 0.6807], ["O", 0.7883, 0.6395, 0.8825], ["O", 0.9337, 0.482, 0.7817], ["O", 0.0949, 0.7519, 0.369], ["Zr", 0.7656, 0.7995, 0.8523], ["Zr", 0.3031, 0.5755, 0.6559], ["O", 0.1924, 0.0066, 0.6553], ["O", 0.6061, 0.3318, 0.7847], ["O", 0.582, 0.0063, 0.6269], ["Zr", 0.565, 0.9727, 0.804], ["O", 0.1336, 0.6486, 0.5085], ["O", 0.898, 0.8291, 0.3986], ["O", 0.0172, 0.0585, 0.7423], ["O", 0.8203, 0.5456, 0.3594], ["O", 0.855, 0.7755, 0.7824], ["O", 0.4203, 0.1481, 0.4424], ["Zr", 0.3603, 0.2711, 0.3789], ["Zr", 0.4393, 0.212, 0.8365], ["H", 0.9969, 0.6747, 0.3613], ["H", 0.9727, 0.9167, 0.2404], ["H", 0.1066, 0.1966, 0.3144], ["H", 0.4103, 0.6712, 0.2164], ["H", 0.0225, 0.1192, 0.862], ["H", 0.0193, 0.9251, 0.8927], ["H", 0.6483, 0.9341, 0.9136], ["H", 0.5541, 0.5609, 0.8908]]}, "structure_after_r2scan": {"lattice_angstrom": [[11.0, 0.0, 0.0], [-5.5, 9.526, 0.0], [0.0, 0.0, 23.483]], "sites_fractional": [["Mo", 0.084, 0.6407, 0.0658], ["S", 0.7484, 0.3066, 0.9998], ["S", 0.7502, 0.3078, 0.1325], ["Mo", 0.2508, 0.974, 0.0664], ["S", 0.9181, 0.6402, 0.9993], ["S", 0.9173, 0.6409, 0.1323], ["Mo", 0.0836, 0.141, 0.0651], ["S", 0.7512, 0.8074, 0.9987], ["S", 0.7507, 0.808, 0.1316], ["Mo", 0.249, 0.4729, 0.0647], ["S", 0.9172, 0.1417, 0.9983], ["S", 0.9167, 0.1406, 0.1317], ["Mo", 0.4163, 0.8079, 0.0651], ["S", 0.0827, 0.4738, 0.9987], ["S", 0.0836, 0.4733, 0.1319], ["Mo", 0.4167, 0.308, 0.0655], ["S", 0.0858, 0.9741, 0.9998], ["S", 0.083, 0.9744, 0.1321], ["Mo", 0.5841, 0.6413, 0.0651], ["S", 0.2502, 0.3069, 0.9982], ["S", 0.2496, 0.3075, 0.1318], ["Mo", 0.7506, 0.9746, 0.065], ["S", 0.4161, 0.6409, 0.9984], ["S", 0.4161, 0.64, 0.1297], ["Mo", 0.5832, 0.1415, 0.0661], ["S", 0.2496, 0.8078, 0.9989], ["S", 0.2507, 0.807, 0.1325], ["Mo", 0.7501, 0.4743, 0.0657], ["S", 0.416, 0.1406, 0.9993], ["S", 0.417, 0.142, 0.1325], ["Mo", 0.9175, 0.8071, 0.0654], ["S", 0.5836, 0.4751, 0.9994], ["S", 0.5833, 0.475, 0.1321], ["Mo", 0.9161, 0.3073, 0.0655], ["S", 0.5827, 0.9753, 0.9994], ["S", 0.5838, 0.9739, 0.1319], ["O", 0.4209, 0.6723, 0.2581], ["Zr", 0.4184, 0.5651, 0.8059], ["Zr", 0.7494, 0.5954, 0.5743], ["O", 0.1013, 0.4554, 0.6257], ["O", 0.3284, 0.8833, 0.4594], ["O", 0.3647, 0.3622, 0.8272], ["O", 0.503, 0.2022, 0.6484], ["O", 0.7188, 0.8892, 0.7707], ["O", 0.3052, 0.3573, 0.4384], ["O", 0.0393, 0.3027, 0.7447], ["O", 0.588, 0.6721, 0.379], ["Zr", 0.3113, 0.2115, 0.6269], ["O", 0.9398, 0.6217, 0.5798], ["Zr", 0.3578, 0.4692, 0.5201], ["O", 0.6741, 0.5614, 0.657], ["O", 0.6384, 0.0123, 0.4245], ["O", 0.4216, 0.6471, 0.5736], ["Zr", 0.3465, 0.7827, 0.5438], ["Zr", 0.7376, 0.7406, 0.7146], ["O", 0.5796, 0.4123, 0.4149], ["O", 0.4085, 0.4089, 0.3202], ["O", 0.6823, 0.928, 0.8756], ["O", 0.0711, 0.9539, 0.5407], ["Zr", 0.0898, 0.8997, 0.7635], ["O", 0.8148, 0.9381, 0.6646], ["Zr", 0.939, 0.4982, 0.5161], ["O", 0.5199, 0.0152, 0.7308], ["O", 0.3713, 0.2871, 0.707], ["Zr", 0.1018, 0.9489, 0.3568], ["O", 0.0198, 0.481, 0.4341], ["O", 0.9335, 0.1255, 0.4473], ["O", 0.3201, 0.4767, 0.7314], ["O", 0.196, 0.5082, 0.8305], ["O", 0.0733, 0.2156, 0.8454], ["O", 0.0924, 0.1484, 0.6284], ["O", 0.4888, 0.0579, 0.8512], ["O", 0.8583, 0.0543, 0.5502], ["O", 0.55, 0.7221, 0.671], ["O", 0.3702, 0.2193, 0.5411], ["Zr", 0.9925, 0.9331, 0.624], ["O", 0.1701, 0.5948, 0.7127], ["Zr", 0.0861, 0.3179, 0.4149], ["O", 0.2247, 0.5161, 0.3712], ["O", 0.6185, 0.1945, 0.3502], ["Zr", 0.7446, 0.6286, 0.4113], ["O", 0.3272, 0.9466, 0.5709], ["O", 0.0306, 0.9308, 0.2801], ["O", 0.3186, 0.0602, 0.3482], ["O", 0.5925, 0.3488, 0.8926], ["Zr", 0.7723, 0.4667, 0.8509], ["O", 0.8718, 0.2179, 0.6589], ["O", 0.235, 0.8526, 0.7313], ["O", 0.5567, 0.6415, 0.8762], ["Zr", 0.4096, 0.5876, 0.3307], ["Zr", 0.869, 0.0902, 0.7289], ["O", 0.3341, 0.7678, 0.6338], ["O", 0.5735, 0.889, 0.5226], ["O", 0.7339, 0.7954, 0.4686], ["Zr", 0.3761, 0.9561, 0.6672], ["O", 0.5967, 0.5701, 0.7624], ["O", 0.7956, 0.7967, 0.5804], ["Zr", 0.0355, 0.2718, 0.5851], ["O", 0.103, 0.7782, 0.8248], ["Zr", 0.2086, 0.2554, 0.7692], ["Zr", 0.9752, 0.4256, 0.6992], ["O", 0.9409, 0.2908, 0.3561], ["Zr", 0.7395, 0.113, 0.4986], ["O", 0.2975, 0.3926, 0.6039], ["Zr", 0.808, 0.3535, 0.3752], ["O", 0.1318, 0.3577, 0.5095], ["Zr", 0.5832, 0.322, 0.4954], ["O", 0.7933, 0.1581, 0.7936], ["O", 0.1463, 0.0364, 0.4398], ["O", 0.6986, 0.3877, 0.5689], ["O", 0.8073, 0.5698, 0.4838], ["O", 0.3744, 0.6473, 0.4695], ["O", 0.5534, 0.4962, 0.5238], ["O", 0.4173, 0.7984, 0.3736], ["O", 0.8732, 0.3006, 0.5538], ["Zr", 0.1972, 0.6839, 0.79], ["O", 0.4139, 0.7576, 0.8005], ["Zr", 0.2744, 0.023, 0.5025], ["O", 0.9488, 0.7963, 0.6859], ["Zr", 0.5902, 0.39, 0.708], ["Zr", 0.5651, 0.8035, 0.4386], ["O", 0.8813, 0.3897, 0.8875], ["O", 0.5954, 0.1454, 0.5352], ["O", 0.7593, 0.3075, 0.4587], ["Zr", 0.9392, 0.9574, 0.477], ["O", 0.1424, 0.1822, 0.3549], ["Zr", 0.6427, 0.8567, 0.6046], ["O", 0.9645, 0.9553, 0.881], ["Zr", 0.9861, 0.3428, 0.8321], ["Zr", 0.2127, 0.6684, 0.4211], ["O", 0.2507, 0.0957, 0.798], ["Zr", 0.6927, 0.2227, 0.6178], ["Zr", 0.4673, 0.0196, 0.3844], ["O", 0.7698, 0.3811, 0.682], ["O", 0.7966, 0.6412, 0.8826], ["O", 0.9506, 0.4854, 0.7824], ["O", 0.1157, 0.7571, 0.3705], ["Zr", 0.7754, 0.8016, 0.8527], ["Zr", 0.3207, 0.5773, 0.6576], ["O", 0.2102, 0.0104, 0.6548], ["O", 0.6197, 0.3331, 0.7857], ["O", 0.6015, 0.0082, 0.6271], ["Zr", 0.5805, 0.9761, 0.8041], ["O", 0.153, 0.6537, 0.5105], ["O", 0.9201, 0.8327, 0.4014], ["O", 0.0334, 0.0607, 0.7429], ["O", 0.8414, 0.5519, 0.362], ["O", 0.8708, 0.7772, 0.7839], ["O", 0.4397, 0.1518, 0.4442], ["Zr", 0.3798, 0.2746, 0.3814], ["Zr", 0.4537, 0.214, 0.8383], ["H", 0.0172, 0.6798, 0.363], ["H", 0.9961, 0.9435, 0.2445], ["H", 0.1282, 0.2026, 0.3162], ["H", 0.4227, 0.6659, 0.2173], ["H", 0.0352, 0.1209, 0.8627], ["H", 0.0325, 0.929, 0.8925], ["H", 0.6498, 0.9297, 0.9137], ["H", 0.5669, 0.5681, 0.8948]]}, "definitions": "The barrier for holes is the channel's valence edge less the insulator's, and that for electrons is the insulator's conduction edge less the channel's. By our own rule, the glass's valence edge passes over one filled level for every 20 anions, which in oxides usually puts it 0.2 to 0.7 eV under the highest, and with nitrogen can put it further. Its conduction edge passes over up to as many empty levels that are spread over fewer than ten atoms.", "run_times": ["r²SCAN and HSE06 on the channel in our DFT code, 2 runs (3 to 12 atoms): 8 to 30 s each on 16 vCPUs (AMD EPYC, Intel Xeon).", "melt, quench and vibrations of the glass with PET-MAD, 6 runs (99 atoms): 888 to 1,535 s each on 4 vCPUs (AMD EPYC, Intel Xeon).", "r²SCAN relaxation of the glass in our DFT code, 6 runs (99 atoms): 70 to 394 s each on 16 vCPUs (AMD EPYC, Intel Xeon).", "levels of the glass in our DFT code, once with HSE06 and twice with dielectric-dependent PBE0, 6 runs (99 atoms): 195 to 486 s each on 16 vCPUs (AMD EPYC, Intel Xeon).", "melt and quench of the film with PET-MAD, 16 runs (123 atoms): 1,994 to 2,267 s each on 4 vCPUs (AMD EPYC).", "relaxation of the sheet on the film with PET-MAD and D3, 16 runs (159 atoms): 341 to 618 s each on 4 vCPUs (AMD EPYC).", "r²SCAN+rVV10 relaxation of the stack in our DFT code, 16 runs (159 atoms): 67 to 252 s each on 16 vCPUs (AMD EPYC, Intel Xeon)."]}